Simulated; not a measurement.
{"formula": "LiMnUSe4", "space_group": "Imma", "property": "electric field gradients and quadrupole couplings", "method": {"name": "r²SCAN+rVV10", "program": "dft", "known_error": "In our tests on 74 crystals, none a known magnet or with a U, 83 quadrupole couplings lay typically 10% from the measured ones, but small ones can be far off, and in four salts with nearly degenerate d orbitals Fe's Mössbauer splittings were mostly 1.6 to 3 times too large."}, "notes": ["The gradients are for atoms at rest. Vzz is the tensor's principal value of largest size. A coupling is the size of eQVzz/h, for the isotope's tabulated quadrupole moment Q (Stone, IAEA, INDC(NDS)-0833, 2021). A site's number counts its element's sites in the structure's order.", "Spin–orbit coupling is left out, which can move the gradients at and beside U. In our tests it moved some heavy elements' by next to nothing, and Bi's in Bi₂Se₃ by over half.", "The gradients are those of the magnetic state, whose order, uneven filling of the orbitals or slight distortion can give a site a gradient or an asymmetry that the structure's symmetry forbids. Where it makes a site's atoms differ, the largest is given. An NQR line leaves out the hyperfine field of that order, which would split it.", "The remaining notes are on the crystal's structure and ground state.", "A partly filled 5f shell has several states in r²SCAN, and a calculation can end in one that is up to 0.1 eV per atom above the lowest, with another gap and another ranking of the magnetic orders.", "The ground state's moments on uranium are the spins alone, without the orbital moments that spin–orbit coupling brings. The real moments on uranium, and their order, may be quite different, or they may vanish.", "r²SCAN puts the filled 5f levels of uranium too high and the empty ones too low, which can close a gap, and then makes its magnetic order unreliable.", "Without a U, r²SCAN+rVV10 can turn an insulating sulfide or selenide with moments into a metal, as r²SCAN did GaV₄S₈ in our tests, though most such metals had no gap in HSE06 either.", "r²SCAN+rVV10 can give a metal moments that are too large, or that the real one lacks, and can choose the wrong order."], "caution": "Some of these results are doubtful; see the notes after them.", "structure": {"cell": {"a": 7.865, "b": 8.459, "c": 10.276}, "sites": [["Li", "4e", 0, 0.25, 0.654], ["Mn", "4c", 0.25, 0.25, 0.25], ["U", "4a", 0, 0, 0], ["Se", "8h", 0, 0.037, 0.2637], ["Se", "8i", 0.236, 0.25, 0.9927]], "relaxed_in": "r²SCAN+rVV10", "starting_structure": "a calculated one from the Alexandria database"}, "values": {"sites": {"Li": {"Vzz_1e21_V_per_m2": -0.07, "asymmetry": 0.27, "isotope": "7Li", "quadrupole_coupling_size_MHz": 0.072, "highest_NQR_line_MHz": 0.037}, "Mn": {"Vzz_1e21_V_per_m2": 1.13, "asymmetry": 0.77, "Vzz_axis": "along c (towards a neighbouring Se)", "isotope": "55Mn", "quadrupole_coupling_size_MHz": 9.04, "highest_NQR_line_MHz": 2.49}, "U": {"Vzz_1e21_V_per_m2": null}, "Se1": {"Vzz_1e21_V_per_m2": -9.16, "asymmetry": 0.94}, "Se2": {"Vzz_1e21_V_per_m2": 12.6, "asymmetry": 0.06}}}, "ground_state": {"method": "r²SCAN+rVV10", "program": "dft", "energy_above_hull_meV_per_atom": 48, "magnetic_order": "ferromagnetic"}, "notes_on_the_results": {"notes": ["In 10²¹ V/m², Vzz comes out as −16.9 (asymmetry 0.70) at U. That isn't given as a value, since the f shell may be partly filled, and this calculation can't be relied on for which of its orbitals are filled.", "By Löwdin's projections, Mn's d orbitals hold 5.34 electrons, and dxy + dx²−y² − (dxz + dyz)/2 − dz² is +0.03, with z along the axis of Vzz. These counts move charge from anions to cations, so they compare only between sites with like neighbours, and to about 0.03 electron. A positive imbalance makes Vzz more positive, but uneven p orbitals, which aren't counted, often outweigh it.", "At Li, Se1 and Se2, a coarser mesh of k-points may change the gradient by up to a quarter, or by 0.04 × 10²¹ V/m² where it is small.", "Where the asymmetry is near 1, Vzz's sign and axis say little.", "The remaining notes are on the crystal's structure and ground state.", "The search of magnetic orders also led to another form, with space group Imma and 24.48 Å³ per atom, which is 4 meV per atom lower.", "Spin–orbit coupling takes the ground state's density of states at the Fermi level from 0.29 to 0.51 per eV per atom. So large a change may come from a sharp peak, and is then unreliable."]}, "run_times": {"this_property": ["r²SCAN+rVV10 single point with electric field gradients, 2 runs (14 atoms, spin-polarised): 2.3 min (288 k-points) and 6.8 min (576 k-points) on 16 vCPUs (Intel Xeon).", "r²SCAN+rVV10 single point (14 atoms, 360 k-points, spin-polarised): 2.8 min on 16 vCPUs (Intel Xeon).", "Together these used 3.2 vCPU-hours."]}}